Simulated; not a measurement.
{"formula": "AgAlS2", "space_group": "R-3m", "property": "Seebeck coefficient against doping and temperature", "of": {"carriers": "electrons"}, "method": {"name": "Boltzmann equation at a constant relaxation time, on HSE06's bands with spin–orbit coupling, as our own script fitted them to its levels and r²SCAN's", "program": "The DFT code and BoltzTraP2 26.3.1", "known_error": "In our only tests with gaps over 1 eV in r²SCAN, on three oxides and TiCoSb, whose gaps reach 2.2 eV, it fell short of all 14 measured coefficients, typically by a third."}, "notes": ["BoltzTraP2 interpolated the bands from 527 k-points that symmetry leaves distinct, and misses further points near the edges by about 2 meV.", "Each mass is that of one parabolic band with as many electrons and the same conductivity or Seebeck coefficient.", "The values without an axis are for grains of all orientations side by side.", "While one sign of carrier conducts, the coefficient depends on how the relaxation time changes with energy, and not on its length. The second set of values has scattering in proportion to the density of states, which in doped crystals missed measurements by more, nearly always falling short, and sometimes had the wrong sign.", "The highest power factor is sought among the dopings of 10¹⁷ to 10²¹ per cm³ that give the coefficient the carriers' own sign, and leave the Fermi level within 0.5 eV of the gap.", "Doping only moves the Fermi level in the static crystal's bands, which is crude at 10²¹ per cm³. Phonon drag and polarons are left out, and whether the crystal can be so doped or so heated isn't calculated.", "The remaining notes are on the crystal's structure and ground state.", "r²SCAN puts Cu's and Ag's filled d levels too high, so such a compound's gap is typically 0.6 to 1.1 eV too narrow, and can close."], "structure": {"cell": {"a": 3.53, "c": 21.859}, "sites": [["Ag", "3a", 0, 0, 0], ["Al", "3b", 0, 0, 0.5], ["S", "6c", 0, 0, 0.108]], "relaxed_in": "r²SCAN", "starting_structure": "a calculated one from the Alexandria database"}, "values": {"net_doping_per_cm3": [1e+18, 1e+19, 1e+20, 1e+21], "seebeck_coefficient_microvolt_per_K": {"300 K": [-499, -303, -126, -35], "600 K": [-590, -392, -203, -68], "900 K": [-646, -448, -255, -97]}, "seebeck_coefficient_with_scattering_by_density_of_states_microvolt_per_K": {"300 K": [-455, -261, -94, -18], "600 K": [-541, -344, -158, -37], "900 K": [-592, -395, -203, -56]}, "seebeck_coefficient_by_axis_microvolt_per_K": {"a": {"300 K": [-497, -301, -123, -31], "600 K": [-584, -386, -197, -61], "900 K": [-637, -439, -246, -89]}, "c": {"300 K": [-505, -309, -132, -40], "600 K": [-602, -405, -217, -78], "900 K": [-663, -465, -272, -110]}}, "conductivity_over_relaxation_time_1e18_per_ohm_m_s": {"300 K": [0.069, 0.69, 6.8, 65], "600 K": [0.068, 0.68, 6.8, 64], "900 K": [0.067, 0.67, 6.6, 63]}, "conductivity_over_relaxation_time_by_axis_1e18_per_ohm_m_s": {"a": {"300 K": [0.073, 0.73, 7.1, 59], "600 K": [0.069, 0.69, 6.8, 57], "900 K": [0.066, 0.66, 6.5, 56]}, "c": {"300 K": [0.062, 0.62, 6.3, 78], "600 K": [0.065, 0.65, 6.7, 78], "900 K": [0.069, 0.69, 7.0, 77]}}, "fermi_level_above_the_conduction_band_bottom_eV": {"300 K": [-0.09, -0.02, 0.06, 0.32], "600 K": [-0.23, -0.1, 0.03, 0.32], "900 K": [-0.39, -0.21, -0.01, 0.3]}, "conductivity_mass_in_electron_masses": {"300 K": [0.41, 0.41, 0.41, 0.43], "600 K": [0.41, 0.41, 0.42, 0.44], "900 K": [0.42, 0.42, 0.42, 0.45]}, "seebeck_mass_in_electron_masses": {"300 K": [1.0, 1.0, 1.0, 1.2], "600 K": [1.1, 1.1, 1.1, 1.2], "900 K": [1.1, 1.1, 1.1, 1.2]}, "highest_power_factor_over_relaxation_time_1e10_W_per_m_K2_s": {"300 K": 11, "600 K": 33, "900 K": 62}, "doping_at_that_power_factor_per_cm3": {"300 K": 9e+19, "600 K": 4e+20, "900 K": 6e+20}, "seebeck_coefficient_at_that_power_factor_microvolt_per_K": {"300 K": -133, "600 K": -116, "900 K": -125}, "gap_of_these_bands_eV": 2.64}, "ground_state": {"method": "r²SCAN", "program": "dft", "energy_above_hull_meV_per_atom": 57, "magnetic_order": "none"}, "notes_on_the_results": {"notes": ["The bands are r²SCAN's, corrected by a fit to HSE06's own levels at 60 k-points. Near the edges the fit misses a point that is left out of it by about 1 meV, on average.", "The bands have a gap of 2.64 eV, against a gap of 2.15 eV in r²SCAN with spin–orbit coupling.", "Within 0.3 eV of their bottom, the conduction bands have minima at the zone-boundary point k = (0.5, 0, 0.5) (3 valleys) and at Γ (one valley, 0.14 eV higher). Here k is in the reciprocal axes of the conventional cell. Valleys with a barrier of under 15 meV between them count as one.", "The remaining notes are on the crystal's structure and ground state.", "The crystal lies 57 meV per atom above another structure of this formula, a measured one (COD 1509153) in space group I-42d."]}, "run_times": {"this_property": ["r²SCAN+SOC single point with band energies, 4 runs (4 atoms, 196 k-points): from 9 s (bands at 15 k-points) to 17 s (bands at 66 k-points) on 4 vCPUs (Intel Xeon), summing to 47 s.", "r²SCAN+SOC single point with band energies, 2 runs (4 atoms, 196 k-points): 7 s (bands at 247 k-points) and 11 s (bands at 259 k-points) on 16 vCPUs.", "Gaussian-process model of a hybrid's correction to the bands, 3 runs: 1 s each on 4 vCPUs (AMD EPYC), summing to 3 s.", "HSE06+SOC single point with band energies, 2 runs (4 atoms, 81 k-points, light settings): 13 s (bands at 20 k-points) and 52 s (bands at 28 k-points) on 16 vCPUs.", "BoltzTraP2, band interpolation and Boltzmann transport (4 atoms, 5 bands, 527 irreducible k-points): 6 s on 4 vCPUs (AMD EPYC).", "BoltzTraP2, band interpolation and search for valleys (4 atoms, 5 bands, 527 irreducible k-points): 5 s on 4 vCPUs (AMD EPYC).", "Together these used 26 vCPU-minutes."]}}